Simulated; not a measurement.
{"formula": "SnO2", "space_group": "Pbcn", "property": "large polarons", "method": {"name": "r²SCAN, by Fröhlich's model and Feynman's solution of it, from the band masses, the Born charges and the vibrations at Γ", "program": "dft", "known_error": "In our tests on six simple semiconductors and halides, the electrons' coupling lay within 20% of the value that follows from measurements in five (listed by Devreese, arXiv:cond-mat/0004497) and was half of it in CuCl (whose measured phonon we took from memory), and holes, edges of d or f bands and compounds of Pb, Bi or Po weren't tested."}, "notes": ["Spin–orbit coupling is left out. Where an edge is made of the levels of Sn, other than s levels, it can change that carrier's mass severalfold, and the other values change with the mass.", "Masses are in electron masses, at the polar phonons' energy from each band edge, and α is the Fröhlich coupling. The model leaves out short-range forces, which can trap a carrier whatever its α.", "Here k is in the reciprocal vectors of the cell that is given.", "The remaining notes are on the crystal's structure and ground state.", "The gap of an oxide of Zn, Cd, In or tetravalent Sn in r²SCAN is often half the real one."], "values": {"electron_frohlich_coupling": 0.98, "electron_polaron_binding_meV": 71, "electron_polaron_mass_m_e": 0.26, "hole_frohlich_coupling": null, "hole_polaron_binding_meV": null, "hole_polaron_mass_m_e": null, "mean_longitudinal_polar_phonon_meV": 71}, "structure": {"cell": {"a": 4.731, "b": 5.744, "c": 5.239}, "sites": [["Sn", "4c", 0, 0.165, 0.25], ["O", "8d", 0.2298, 0.1077, 0.5789]], "relaxed_in": "r²SCAN", "starting_structure": "a calculated one from the Open Quantum Materials Database"}, "ground_state": {"method": "r²SCAN", "program": "dft", "energy_above_hull_meV_per_atom": 17, "magnetic_order": "none"}, "notes_on_the_results": {"notes": ["ε∞ is 4.21 and ε₀ is 11.6, and 1/ε∞ − 1/ε₀, as a mean over directions, is 0.152. The longitudinal polar modes that screen most lie between 39 and 90 meV.", "Electrons, at Γ: the conductivity mass is 0.22, and α uses ⟨√m⟩² = 0.21. Summed over the polar modes, α is 0.98, and with a mean phonon of 71 meV the length √(ħ/2mω) is 16.0 Å. The polaron is bound by 70.5 meV, and its mass is 0.26.", "Holes, at a point near k = (0.39, 0, 0): the conductivity mass is 4.5, and α uses ⟨√m⟩² = 4.4. Summed over the polar modes, α is 4.50, and with a mean phonon of 71 meV the length √(ħ/2mω) is 3.5 Å. The polaron is bound by 340 meV, and its mass is 20. With the band's anisotropy, the coupling adds to the polaron's mass, to first order, as α = 6.12 would in a round band. By direction and band, the masses run from about 1.6 to 14 or more, so one mass stands for them only roughly. The polaron's mass is unsure, since at so strong a coupling it rises steeply with any error in α, and the carrier may trap itself. Many carriers would lie further from the edge than the band was followed, so the conductivity mass and the polaron's mass are rough. None of these numbers for the holes counts as a value, since in some directions their band turns back short of the energy at which its mass is fitted, so that the fitted masses jump from one direction to the next, and since in r²SCAN another valley at Γ, or a flat stretch of the band, lies within 0.05 eV of their edge, and the model leaves that out.", "Each band within 0.12 eV of an edge is calculated out to 0.4 Å⁻¹ from it, and interpolated smoothly between the calculated directions. The conductivity mass is from the carriers' mean squared speed in those bands, by Boltzmann's weights. Their kT is set to two fifths of the phonons' energy, so that a parabolic band's current would be carried at that energy.", "For the coupling and the range of masses, a band is taken as a parabola in each direction, which understates α and the polaron's mass where it flattens further out. Where it doesn't reach the phonons' energy, the parabola is fitted where it comes nearest to that, and is rough. In the coupling, a split-off band counts by its Boltzmann factor at 300 K, or is left out if it's over 0.04 eV away and flat in some direction. A polaron's mass is the conductivity mass times the factor that Feynman's whole solution gives for the ellipsoid that best fits its band.", "The remaining notes are on the crystal's structure and ground state.", "The crystal lies 17 meV per atom above another structure of this formula, one from the Materials Project in space group P4_2/mnm."]}, "run_times": {"this_property": ["r²SCAN DFPT Γ-point phonons, permittivity and Born charges with their ground state (12 atoms, 120 k-points, 288-point k-mesh for the field's response in a reduced basis): 1.8 min on 16 vCPUs (AMD EPYC).", "r²SCAN single point with band energies, 6 runs (12 atoms, 72 k-points): from 2 s (bands at 1 k-point) to 7 s (bands at 99 k-points) on 4 vCPUs (AMD EPYC), summing to 23 s.", "Together these used 30 vCPU-minutes."]}}